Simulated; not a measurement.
{"formula": "C7H17EuO11", "space_group": "P-1", "property": "Bader charges", "method": {"name": "r²SCAN+rVV10, with Bader's analysis of the density", "program": "our DFT code", "known_error": "In our tests on over 100 crystals, our DFT code's and VASP's mean charges of an element differed by 0.01 e in the median, and by about 0.3 e at most, in perchlorates, where our DFT code's match a calculation with all the electrons."}, "notes": ["Sites are numbered by element in the order of the structure's list, and are given only where an element's atoms differ by 0.05 e or more.", "A Bader charge is not an oxidation state: in a salt it's usually smaller, and in an alloy it also counts how the atoms share the space.", "Our own script averages the atoms' charges, and gives any maximum of the density on a bond between two like atoms of a non-metal or metalloid to those atoms.", "The remaining notes are on the crystal's structure and ground state.", "r²SCAN puts Eu's filled 4f levels too high, which narrows the gap of a compound of divalent Eu or closes it, and its volume can be 5% too small. It also binds trivalent Eu too weakly, by about 0.6 eV for each Eu atom beyond its usual error, in our test against measurement.", "Beside the open 4f shell of trivalent Ce, Eu or Yb, the gap in r²SCAN+rVV10 usually opens at the 4f levels, and was 4 to 8 times too narrow in our tests on five oxides.", "r²SCAN+rVV10 can choose the wrong magnetic order, or give one to a crystal that really has none."], "caution": "The crystal's structure or ground state is in some doubt; see the notes after the results.", "structure": {"cell": {"a": 8.046, "b": 8.876, "c": 9.813, "alpha": 86.13, "beta": 72.54, "gamma": 67.62}, "sites": [["Eu", "2i", 0.0689, 0.2869, 0.0979], ["H", "2i", 0.0816, 0.5178, 0.619], ["H", "2i", 0.0936, 0.3444, 0.4095], ["H", "2i", 0.0681, 0.795, 0.448], ["H", "2i", 0.1533, 0.955, 0.4098], ["H", "2i", 0.2046, 0.9333, 0.9886], ["H", "2i", 0.2107, 0.2233, 0.587], ["H", "2i", 0.224, 0.5444, 0.2838], ["H", "2i", 0.244, 0.0401, 0.8597], ["H", "2i", 0.3451, 0.2954, 0.4716], ["H", "2i", 0.3379, 0.8314, 0.1645], ["H", "2i", 0.3564, 0.8523, 0.6766], ["H", "2i", 0.3836, 0.6708, 0.709], ["H", "2i", 0.413, 0.5271, 0.1318], ["H", "2i", 0.4089, 0.2239, 0.2237], ["H", "2i", 0.4329, 0.6107, 0.4052], ["H", "2i", 0.4824, 0.1002, 0.0984], ["H", "2i", 0.4647, 0.7981, 0.3711], ["C", "2i", 0.039, 0.0302, 0.7], ["C", "2i", 0.1171, 0.8679, 0.363], ["C", "2i", 0.1509, 0.6539, 0.1011], ["C", "2i", 0.2757, 0.6134, 0.1961], ["C", "2i", 0.298, 0.7581, 0.2529], ["C", "2i", 0.3547, 0.3865, 0.7912], ["C", "2i", 0.4579, 0.6946, 0.3219], ["O", "2i", 0.0119, 0.3726, 0.3469], ["O", "2i", 0.0185, 0.9117, 0.77], ["O", "2i", 0.0738, 0.5568, 0.0896], ["O", "2i", 0.1248, 0.7798, 0.0298], ["O", "2i", 0.1853, 0.0626, 0.6791], ["O", "2i", 0.2153, 0.3206, 0.5324], ["O", "2i", 0.2576, 0.0176, 0.9556], ["O", "2i", 0.263, 0.5381, 0.7878], ["O", "2i", 0.306, 0.2949, 0.8841], ["O", "2i", 0.3647, 0.1774, 0.1604], ["O", "2i", 0.4528, 0.7433, 0.6746]], "relaxed_in": "r²SCAN+rVV10", "starting_structure": "a measured one from the Crystallography Open Database"}, "values": {"mean_charges_e": {"Eu": 2.25, "H": 0.39, "C": 0.74, "O": -1.27}, "charges_of_unlike_sites_e": {"H1": 0.64, "H2": 0.63, "H3": 0.05, "H4": 0.04, "H5": 0.65, "H6": 0.64, "H7": 0.05, "H8": 0.62, "H9": 0.64, "H10": 0.04, "H11": 0.62, "H12": 0.64, "H13": 0.04, "H14": 0.63, "H15": 0.02, "H16": 0.63, "H17": 0.04, "C1": 1.7, "C2": -0.01, "C3": 1.68, "C4": -0.01, "C5": 0.07, "C6": 1.72, "C7": 0.0}, "mean_basin_volumes_Å3": {"Eu": 14.2, "H": 3.8, "C": 6.5, "O": 16.3}}, "ground_state": {"method": "r²SCAN+rVV10", "program": "our DFT code", "energy_above_hull_meV_per_atom": 60, "magnetic_order": "ferromagnetic", "kind_of_order_is_decided_in_this_method": false}, "notes_on_the_results": {"notes": ["The basins leave out 2% of the cell, where the density is under 0.001 electrons per bohr³.", "The remaining notes are on the crystal's structure and ground state.", "Its Eu has a moment of about 6 μB, which marks it as trivalent, or nearly so. The real trivalent ion has no moment in its ground state, since its orbital moment, which is left out here, cancels its spin. r²SCAN+rVV10 also puts its one empty majority-spin 4f level at or just above the Fermi level, which closes any real gap or makes it far too narrow.", "The magnetic order is undecided, since the lowest states are too close to rank with confidence."]}, "run_times": {"this_property": ["Our DFT code, r²SCAN+rVV10 single point with Bader charges (72 atoms, 80 k-points, spin-polarised): 5.6 min on 16 vCPUs (AMD EPYC)."]}}